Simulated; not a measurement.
{"formula": "Mn2RhAuN", "space_group": "P4/mmm", "property": "optical response and colour of a metal", "method": {"name": "r²SCAN", "program": "dft", "known_error": "In our tests on 21 metals, its reflectance near 633 nm missed the measured one by 4 percentage points in the median, but by 19 to 28 in copper, TiN and AuAl₂, and in an earlier test by 38 in VN."}, "notes": ["The spectrum is that of independent particles, without local fields or spin–orbit coupling. The free electrons' damping isn't calculated, but taken as 0.1 eV. The transitions between bands are smeared by 0.1 eV, and their lifetimes, which would smooth peaks and dips, are left out.", "A reflectance is a flat surface's at normal incidence, and the colour is that of its mirror reflection in daylight. They and ε are means over polarisations. The film is free-standing and has that mean ε, and the sunlight is AM1.5G. The sphere is far smaller than the wavelength, and a value for a range is a mean over photon energy. The dip is the lowest clear local minimum from 390 to 750 nm, and its place is only rough.", "r²SCAN puts the filled d bands of Au too high, so any transitions from them begin too low, in a true metal by some tenths of an eV. These are the figures of the magnetic order that is given, and can change much with that order. The plasma energy and colour can be far off if the moments are false.", "The lowest plasmon is taken as the first energy at which ε₁ rises through zero with an ε₂ under 2, or under 5 if that zero is sharp. The strongest peak of energy loss can lie far higher. Over 8 eV ε₁ often grazes zero, so the plasmon can be many eV wide, and another zero could have counted. Its energy hasn't been tested against measurement.", "The remaining notes are on the crystal's structure and ground state.", "r²SCAN can give a metal moments that are too large, or that the real one lacks, and can choose the wrong order.", "r²SCAN's large moments on Mn made several metals' volumes over 5% too large in our tests."], "values": {"unscreened_plasma_energy_of_free_electrons_eV": 3.43, "least_unscreened_plasma_energy_over_polarisations_eV": 2.88, "polarisation_of_plasmon_and_onset": "along c", "lowest_plasmon_eV": 11.38, "interband_onset_eV": null, "reflectance_percent": {"450 nm": 51, "550 nm": 52, "633 nm": 50, "650 nm": 51}, "permittivity_at_633_nm": {"ε1": 3.9, "ε2": 20}, "dip_in_reflectance": {"wavelength_nm": 600, "reflectance_percent": 49}, "interband_ε2": {"0.5 eV": 24, "0.75 eV": 18, "1 eV": 25, "1.25 eV": 24, "1.5 eV": 28, "2 eV": 19, "3 eV": 14, "5 eV": 8.3}, "colour_CIELAB": {"L*": 77, "a*": -3, "b*": 1, "C*": 3}, "sunlight_absorbed_by_an_opaque_piece_percent": 47, "daylight_through_a_10_nm_film_percent": 22, "width_of_hyperbolic_range_eV": 0.0, "absorption_of_a_small_sphere_in_water_um2_per_um3": {"400 to 700 nm": 14, "700 to 1350 nm": 4.4}, "mean_interband_ε2_from_800_to_2500_nm": 23}, "structure": {"cell": {"a": 3.987, "c": 4.107}, "sites": [["Mn", "2e", 0, 0.5, 0.5], ["Rh", "1a", 0, 0, 0], ["Au", "1c", 0.5, 0.5, 0], ["N", "1b", 0, 0, 0.5]], "relaxed_in": "r²SCAN", "starting_structure": "a calculated one from the Alexandria database"}, "ground_state": {"method": "r²SCAN", "program": "dft", "energy_above_hull_meV_per_atom": 1, "magnetic_order": "antiferromagnetic"}, "notes_on_the_results": {"notes": ["The free electrons' plasma energy is 3.43 eV (2.9 across c and 4.3 along c). The plasmon is given for light polarised along c, where the crystal conducts best. That polarisation's ε₁ first rises through zero at 0.83 eV, but with an ε₂ of 24 that is too damped to count as a plasmon. The lowest zero that is sharp, or has little loss, is the plasmon at 11.38 eV.", "Up to 8 eV, the mean ε₂ of the transitions between bands has a local peak of 28 at 1.5 eV. For light polarised along c, the ε₂ of the transitions between bands is already over 1 at 0.3 eV, the lowest energy that is looked at, so no onset is given. A clear window, in which it stays under 1 just above the plasmon, is looked for only where the plasmon lies under 5 eV.", "At 633 nm, depending on the polarisation, it reflects 51% across c and 49% along c, a contrast of 2 points.", "The absorption of a small sphere of it in water has no strong, clear peak between 0.5 and 5 eV, but rises to 59 μm² per μm³ by 5 eV. The sphere's plasmon needs ε₁ near −3.5 and a small ε₂.", "From 2.49 eV to 3.18 eV, ε₁ is negative for one polarisation and positive for another, and that is the widest of several such stretches. But to count as hyperbolic it has to be larger in size than ε₂ in both, and no such range is 0.05 eV wide. Within that stretch it comes nearest at 2.92 eV, where ε is 4.0 + 15i across c and −4.1 + 11i along c."]}, "run_times": {"this_property": ["r²SCAN single point with independent-particle optics (10 atoms, 648 k-points, 324-point k-mesh for the optics, 144 bands, k·p interpolation between the k-points, spin-polarised): 4.0 min on 4 vCPUs (Intel Xeon)."]}}